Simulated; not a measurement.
{"formula": "YMg2Cu9", "space_group": "P6_3/mmc", "property": "dilute substitutional solute", "of": {"solute": "P"}, "method": {"name": "r²SCAN supercell, relaxed in a fixed cell and corrected for its strain", "program": "dft", "known_error": "In pure non-magnetic metals, plain r²SCAN missed 22 measured heats of solution by 0.13 eV on average and up to 0.5, 32 changes of volume by 0.6 Å³ and up to 3.8, with transition metals' the worst, and 18 bindings with a vacancy by 0.07 eV and up to 0.2, and all three heats at saturation were 0.3 to 0.7 eV too high; no compound was checked."}, "notes": ["One atom of P took the place of one of Cu or Mg or Y in a supercell of 96 atoms that repeats every 9.9 Å, and the atoms were relaxed in the fixed cell. Each of six unlike sites was calculated.", "An element's sites are numbered in the order in which the structure lists them."], "caution": "Some of these results are doubtful; see the notes after them.", "values": {"replaces": "Cu", "site": ["Cu", "2b", 0, 0, 0.25], "heat_of_solution_from_its_element_eV": -1.26, "chemical_potential_of_the_replaced_atom_for_that_heat_from_its_element_eV": -0.1, "heat_of_solution_at_saturation_eV": 1.31, "change_of_volume_Å3_per_solute_atom": 0.2}, "structure": {"cell": {"a": 4.965, "c": 16.014}, "sites": [["Y", "2c", "1/3", "2/3", 0.25], ["Mg", "4f", "1/3", "2/3", 0.0324], ["Cu", "2a", 0, 0, 0], ["Cu", "2b", 0, 0, 0.25], ["Cu", "2d", "1/3", "2/3", 0.75], ["Cu", "12k", 0.1678, 0.3356, 0.6234]], "relaxed_in": "r²SCAN", "starting_structure": "a calculated one from the Materials Project"}, "ground_state": {"method": "r²SCAN", "program": "dft", "energy_above_hull_meV_per_atom": 0, "magnetic_order": "none"}, "notes_on_the_results": {"notes": ["Its heat of solution on Cu2 is −1.26 eV, counted from black P (space group Cmce; measured enthalpies usually start from red P or else from white P, which lies higher), so dissolving it gives off heat. That is for the growth of the host that favours the solute most, with a chemical potential, counted from the element at 0 K, of −0.10 eV for Cu, in equilibrium with solid MgCu₂ from the Materials Project and solid YMgCu₄ from the Materials Project. The heat would be −1.16 eV on Cu3, −1.01 eV on Cu4, −0.97 eV on Cu1, 0.27 eV on Mg and 1.05 eV on Y, in the growth that favours each. So those differences needn't be site preferences. The P prefers the site of Cu2 to that of Mg by 1.79 eV where the host is grown poorest in Cu, the site of Cu2 to that of Mg by 1.43 eV where it is poorest in Mg, and the site of Cu2 to that of Mg by 1.48 eV where it is poorest in Y. At saturation the heat on Cu2 is 1.31 eV, with chemical potentials, counted from the elements at 0 K, of −2.47 eV for P and 0.00 eV for Cu, in equilibrium with elemental Cu, solid MgCu₂ from the Materials Project and solid YP from the Materials Project. The higher the heat at saturation, the less dissolves.", "With the P on Cu2, relaxing moves the nearest atoms: 9 Cu by between 0.02 Å inwards and 0.08 Å outwards; 3 Y by 0.01 Å outwards. The P stays on the site, and as nearest neighbours has 9 Cu at 2.47 to 2.95 Å and 3 Y at 2.88 Å. By the cell's stress and the host's bulk modulus, each atom of P would hardly change the crystal's volume, by 0.2 Å³. This state has no moments, and no run started with one on the solute.", "On Cu3 the P would change the volume by +0.3 Å³, and has 9 Cu at 2.44 to 2.96 Å and 3 Y at 2.89 Å. On Cu4 it would change the volume by −1.1 Å³, and has 7 Cu at 2.40 to 2.50 Å and 3 Mg at 2.94 to 2.99 Å. On Cu1 it would change the volume by −1.7 Å³, and has 6 Cu at 2.40 Å and 6 Mg at 2.96 Å. On Mg it would change the volume by −2.1 Å³, ends 0.59 Å off the site, and has 9 Cu at 2.62 to 3.14 Å and 1 Y at 2.91 Å. On Y it would change the volume by −5.6 Å³, ends 0.98 Å off the site, and has 7 Cu at 2.40 to 2.83 Å and 1 Mg at 2.70 Å.", "No site between the atoms was calculated. Each cell was relaxed again after the P had been pushed 0.3 Å off its place, so that no symmetry could hold it. That lowered the cell's energy by 0.28 eV for the lone P on Y, and the results above are for that form. A lower form may still have been missed. Zero-point motion and the entropy of vibrations are left out."]}, "run_times": {"this_property": ["Choice of a supercell: 1 s on 16 vCPUs (Intel Xeon).", "r²SCAN single point, 17 runs: from 32 s (24 atoms, 576 k-points) to 18 min (96 atoms, 144 k-points) on 16 vCPUs, summing to 78 min.", "r²SCAN relaxation in a fixed cell, 19 runs (96 atoms, 18 k-points): from 45 s (4 steps) to 12 min (10 steps) on 16 vCPUs (Intel Xeon), summing to 77 min.", "Together these used 41 vCPU-hours.", "Its runs, timed or not, include those on the perfect crystal, but not any shared ones behind its elements' energies and its competing phases."]}}